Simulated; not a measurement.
{"formula": "Sr2Ca2Pd15", "space_group": "R-3m", "property": "electric field gradients and quadrupole couplings", "method": {"name": "r²SCAN", "program": "our DFT code", "known_error": "In our tests on 74 crystals, 83 quadrupole couplings of various elements lay typically 10% from the measured ones, and within 25% four times in five, though small ones can be far off."}, "notes": ["The gradients are for atoms at rest. Vzz is the tensor's principal value of largest size. A coupling is the size of eQVzz/h, for the isotope's tabulated quadrupole moment Q (Stone, IAEA, INDC(NDS)-0833, 2021). A site's number counts its element's sites in the structure's order."], "caution": "Some of these results are doubtful; see the notes after them.", "structure": {"cell": {"a": 9.306, "c": 13.779}, "sites": [["Sr", "6c", 0, 0, 0.3563], ["Ca", "6c", 0, 0, 0.1059], ["Pd", "9d", 0.5, 0, 0.5], ["Pd", "18f", 0.3036, 0, 0], ["Pd", "18h", 0.1644, 0.8356, 0.4885]], "relaxed_in": "r²SCAN", "starting_structure": "a calculated one from the Alexandria database"}, "values": {"sites": {"Sr": {"Vzz_1e21_V_per_m2": 6.97, "asymmetry": 0.0, "isotope": "87Sr", "quadrupole_coupling_size_MHz": 51.4, "highest_NQR_line_MHz": 8.57}, "Ca": {"Vzz_1e21_V_per_m2": 6.0, "asymmetry": 0.0, "Vzz_axis": "along c (towards a neighbouring Ca)", "isotope": "43Ca", "quadrupole_coupling_size_MHz": 5.92, "highest_NQR_line_MHz": 1.27}, "Pd1": {"Vzz_1e21_V_per_m2": 8.82, "asymmetry": 0.28, "isotope": "105Pd", "quadrupole_coupling_size_MHz": 141, "highest_NQR_line_MHz": 41.6}, "Pd2": {"Vzz_1e21_V_per_m2": 2.07, "asymmetry": 0.49, "isotope": "105Pd", "quadrupole_coupling_size_MHz": 33.1, "highest_NQR_line_MHz": 9.52}, "Pd3": {"Vzz_1e21_V_per_m2": 7.75, "asymmetry": 0.47, "isotope": "105Pd", "quadrupole_coupling_size_MHz": 124, "highest_NQR_line_MHz": 35.7}}}, "ground_state": {"method": "r²SCAN", "program": "our DFT code", "energy_above_hull_meV_per_atom": 44, "magnetic_order": "none"}, "notes_on_the_results": {"notes": ["The gradient at Pd1, Pd2 and Pd3 is what is left of large parts that cancel. In our repeats of gradients over 0.3 × 10²¹ V/m² that passed our other checks, our DFT code's and VASP's sizes differed by over a quarter at 3 of 36 sites of Pd and 12 of 55 of Pt.", "At Sr, Pd1, Pd2 and Pd3, a coarser mesh of k-points may change the gradient by up to a quarter, or by 0.04 × 10²¹ V/m² where it is small."]}, "run_times": {"this_property": ["Our DFT code, r²SCAN single point with electric field gradients, 2 runs (19 atoms): 34 s (7×7×7 k-mesh) and 83 s (9×9×9 k-mesh) on 16 vCPUs (Intel Xeon)."]}}